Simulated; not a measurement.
{"formula": "Cr2GaN", "space_group": "P6_3/mmc", "property": "magnetocrystalline anisotropy and orbital moments", "method": {"name": "r²SCAN with spin–orbit coupling, in the projected form, by second variation, summed by tetrahedra, without the spins' canting", "program": "dft", "known_error": "On 20 ferromagnetic metals in our tests, given their measured structures and orders, it had the measured easy direction for 16 and the anisotropy constant within a factor of two for 10, but another order can reverse its sign. r²SCAN has no unique form for spins that can tilt. On 60 random magnets with small cells, in the DFT code but with smearing, older PAW data and coarser k-meshes, the spin–orbit part in its multicollinear form, which we trust less, differed from the projected form's by a median of 21%, and had the other sign for 6."}, "notes": ["The anisotropy is for 0 K, and includes the dipolar energy. We haven't tested the orbital moments against measurements.", "The remaining notes are on the crystal's structure and ground state.", "r²SCAN can give a metal moments that are too large, or that the real one lacks, and can choose the wrong order."], "caution": "The crystal's structure or ground state is in some doubt; see the notes after the results.", "structure": {"cell": {"a": 2.881, "c": 12.94}, "sites": [["Cr", "4f", "1/3", "2/3", 0.5898], ["Ga", "2c", "1/3", "2/3", 0.25], ["N", "2a", 0, 0, 0]], "relaxed_in": "r²SCAN", "starting_structure": "a calculated one from the Materials Project"}, "values": {"anisotropy_constant_MJ_per_m3": 0.55, "anisotropy_energy_meV_per_magnetic_atom": 0.079, "easy_axis": "c", "hard_axis": "[120]", "direction_is_clear_of_the_k_point_error": true, "orbital_moments_μB": {"spins along c": {"Cr": -0.017}, "spins along a": {"Cr": -0.015}}}, "ground_state": {"method": "r²SCAN", "program": "dft", "energy_above_hull_meV_per_atom": 32, "magnetic_order": "antiferromagnetic"}, "notes_on_the_results": {"notes": ["In the calculated order, spins are opposed in 1/3 of the Cr–Cr pairs at 2.86 Å and in 2/3 at 2.88 Å. The real crystal's pattern can be another.", "Spin–orbit coupling is added to the collinear state by second variation. In r²SCAN the spin moments within atomic spheres are Cr ±2.20, Ga ±0.03 μB.", "The easiest direction is c. Spins along a cost 0.079 meV per magnetic atom more, and along [120], the hardest, 0.127. The barrier between the first two is K = 0.55 MJ/m³, to within about 0.01 from the k-points and how they are summed. The order has less symmetry than the crystal, and this is for the domain whose spins are reversed by the shortest step along [110] and kept by that along a.", "In meV per magnetic atom, the energy along a less that along c is made of +0.088 from spin–orbit coupling in second variation with smearing, +0.002 from removing the smearing and −0.010 from the dipolar fields between the atoms (without a sample's shape). Half the change in each element's spin–orbit energy is Cr +0.065, Ga +0.023, N +0.000. That splits what two elements cause together equally between them, and would add up to the first part if second order were exact.", "Orbital moments are means over a site's atoms, projected on orthogonalised (Löwdin) atomic orbitals, in second variation, and positive where parallel to the atom's spin.", "The dipolar part is summed over the spin density of the run without spin–orbit coupling. It leaves out each atom's field on itself, taking an atom to be all the points that lie nearest to it. With touching spheres as the atoms, it would be −0.008 meV per magnetic atom, in place of −0.010.", "In its projected form, r²SCAN sees the spin density only along the direction that is being tested, so a tilt of the spins away from that direction has no exchange field. Symmetry lets the spins cant when they lie along some of these directions. The projected form leaves out the energy of that canting, which can exceed the whole anisotropy, and reverse its sign.", "The finest k-mesh has 2,352 points. The directions' energies are summed on it by tetrahedra, which have no smearing but converge more slowly with the k-mesh. The density, the spin and orbital moments and the elements' shares have a Gaussian smearing of 0.1 eV. The PAW data and the cutoff, of 561 eV, are the defaults of the DFT code.", "The remaining notes are on the crystal's structure and ground state.", "In its magnetic order, a distortion strains the crystal by up to 3.0% and shifts atoms by up to 0.06 Å, which is averaged out in the structure that is given."]}, "run_times": {"this_property": ["r²SCAN single point (16 atoms, 294 k-points, spin-polarised): 45 s on 8 vCPUs (Intel Xeon).", "NumPy and SciPy, dipolar sum over the spin density: 5 s on 8 vCPUs (Intel Xeon).", "r²SCAN single point with force-theorem magnetic anisotropy, continued from the converged state (16 atoms, 294 k-points, 2,352-point k-mesh for the non-self-consistent bands, spin-polarised): 5.8 min on 8 vCPUs (Intel Xeon).", "Together these used 53 vCPU-minutes."]}}